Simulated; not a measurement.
{"formula": "Ca2EuCu2O4Cl2", "space_group": "I4/mmm", "property": "relaxed structure and formation energy", "method": {"name": "r²SCAN+U (U = 3 eV on Cu)", "program": "dft", "known_error": "On oxides, oxysalts and halides of mono- and divalent Cu in our tests, each left out of the fit of its elements' energies, it missed measured formation enthalpies by 0.02 eV per atom on average. Its competing phases and elements may have used any of our builds. Put on one zero, their energies agreed within 0.13 meV per atom in nine of ten, but about one magnetic run in fifty ended in another state."}, "notes": ["A learned potential took the relaxation's first steps, and DFT finished it. No distortion of lower symmetry was looked for, except any that an order of spins or orbitals brings, so the crystal may be unstable against one.", "The hull is built from a list of measured and predicted phases of these elements, in the same method. Most of those were relaxed by a learned potential and then loosely by DFT, which in a few left the potential's cell as it was.", "The energies of the metals with a U, and of O₂, F₂ and Cl₂, each have a shift that is fitted to measured formation enthalpies.", "The states at the Fermi level are averaged over about 0.1 eV.", "Our list of phases has no other structure of this formula, so none was compared.", "r²SCAN puts Eu's filled 4f levels too high, which narrows the gap of a compound of divalent Eu or closes it, and its volume can be 5% too small. It also binds trivalent Eu too weakly, by about 0.6 eV for each Eu atom beyond its usual error, in our test against measurement.", "r²SCAN+U can choose the wrong magnetic order, or give one to a crystal that really has none."], "caution": "Some of these results are doubtful; see the notes after them.", "structure": {"cell": {"a": 3.92, "c": 21.22}, "sites": [["Ca", "4e", 0, 0, 0.1492], ["Eu", "2a", 0, 0, 0], ["Cu", "4e", 0, 0, 0.4258], ["O", "8g", 0, 0.5, 0.0756], ["Cl", "4e", 0, 0, 0.2969]], "relaxed_in": "r²SCAN+U (U = 3 eV on Cu)", "before_relaxation": {"source": "a calculated one from the Open Quantum Materials Database", "space_group": "I4/mmm", "cell": {"a": 3.852, "c": 21.253}, "sites": [["Ca", "4e", 0, 0, 0.1491], ["Eu", "2a", 0, 0, 0], ["Cu", "4e", 0, 0, 0.4278], ["O", "8g", 0, 0.5, 0.0766], ["Cl", "4e", 0, 0, 0.2971]]}}, "values": {"formation_energy_eV_per_atom": -2.276, "energy_above_hull_meV_per_atom": 44, "band_gap_eV": 0.0, "states_at_fermi_level_per_eV_per_atom": 0.54, "unenhanced_sommerfeld_coefficient_mJ_per_K2_per_mol_of_atoms": 1.27, "density_g_per_cm3": 5.03, "volume_Å3_per_atom": 14.82, "magnetic_order": "antiferromagnetic", "kind_of_order_is_decided_in_this_method": true, "net_moment_μB_per_formula_unit": 0.0, "dimensions_of_bonding": 3, "is_polar": false, "nearest_neighbours_Å": {"Cu–O": 1.96, "Ca–O": 2.51, "Eu–O": 2.53, "Cu–Cl": 2.74}, "neighbours": {"Ca": "4 O at 2.51 Å and 5 Cl (4 at 3.00 and 1 at 3.13 Å)", "Eu": "8 O at 2.53 Å, 2 Ca at 3.17 Å and 8 Cu at 3.19 Å [EuO₈ cube]", "Cu": "4 O at 1.96 Å, 1 Cl at 2.74 Å, 1 Cu at 3.15 Å, 4 Eu at 3.19 Å and 4 Ca at 3.20 Å", "O": "2 Cu at 1.96 Å (178° apart), 2 Ca at 2.51 Å and 2 Eu at 2.53 Å", "Cl": "1 Cu at 2.74 Å and 5 Ca (4 at 3.00 and 1 at 3.13 Å)"}, "shortest_distances_of_other_pairs_Å": {"Ca–Ca": 3.92, "Eu–Eu": 3.92}, "lowest_mixture_of_other_formulas": [{"formula": "Ca2CuO2Cl2", "space_group": "I4/mmm", "share_of_atoms": 0.636, "formation_energy_eV_per_atom": -2.367, "structure_is_from": "the Materials Project"}, {"formula": "EuCuO2", "space_group": "R-3m", "share_of_atoms": 0.364, "formation_energy_eV_per_atom": -2.239, "structure_is_from": "the Materials Project"}], "energy_above_that_mixture_meV_per_atom": 44}, "notes_on_the_results": {"notes": ["Through its 4 O and 5 Cl, Ca shares faces with 4 Ca, 1 Eu and 4 Cu, edges with 4 Ca, and corners with 4 Ca, 4 Eu and 1 Cu. Through its 8 O, Eu shares faces with 2 Ca, edges with 4 Eu and 8 Cu, and corners with 8 Ca. Through its 4 O and 1 Cl, Cu shares faces with 4 Ca, edges with 4 Eu, and corners with 1 Ca and 4 Cu (Cu–O–Cu 178°).", "The formation energy is relative to fcc Ca, distorted bcc Eu (antiferromagnetic in r²SCAN), Cu's fitted energy, O₂'s fitted energy and Cl₂'s fitted energy.", "Its Eu has a moment of about 6 μB, which marks it as trivalent, or nearly so. The real trivalent ion has no moment in its ground state, since its orbital moment, which is left out here, cancels its spin. r²SCAN+U also puts its one empty majority-spin 4f level at or just above the Fermi level, which closes any real gap or makes it far too narrow.", "Occupations of the d shells' natural orbitals, out of 1 for each spin, with U = 3 eV on Cu: Cu, majority 1.00 × 3, 0.97 × 2 and minority 1.00, 0.99 × 2, 0.96, 0.62.", "The electrons with a U may settle in several states, and this is the lowest that a search found in this cell.", "The crystal comes out as a metal with its U, which suits insulators: a U favours moments, and an order of charges or orbitals that would open a gap can be missed."]}, "run_times": {"relaxation_and_ground_state": ["The learned potential PET-OMat, first guess at the structure, which DFT may not use (11 atoms): 10 s on 4 vCPUs (AMD EPYC).", "r²SCAN+U single point, 14 runs (spin-polarised): from 13 s (11 atoms, 100 k-points, light settings) to 1.8 min (22 atoms, 25 k-points, light settings) on 4 vCPUs (Intel Xeon), summing to 5.9 min.", "r²SCAN+U single point, 8 runs (spin-polarised): from 11 s (22 atoms, 64 k-points, light settings) to 70 s (22 atoms, 400 k-points) on 16 vCPUs (Intel Xeon), summing to 3.6 min.", "r²SCAN+U relaxation, 2 runs (spin-polarised): 12 s (11 atoms, 256 k-points, 6 steps) and 71 s (22 atoms, 400 k-points, 5 steps) on 16 vCPUs (Intel Xeon).", "r²SCAN+U search for the lowest filling of the orbitals (22 atoms, 10 k-points, spin-polarised, light settings): 88 s on 4 vCPUs (Intel Xeon).", "r²SCAN+U single point with band energies (22 atoms, 400 k-points, bands at 225 k-points, spin-polarised): 3.1 min on 16 vCPUs (Intel Xeon).", "Together these used 2.7 vCPU-hours."]}}